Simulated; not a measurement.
{"formula": "TiO2", "space_group": "I4_1/amd", "property": "effective masses", "method": {"name": "r²SCAN without spin–orbit coupling or phonons, as the bare bands' conductivity masses, averaged over each edge's carriers at 300 K", "program": "The DFT code and BoltzTraP2 26.3.1", "known_error": "In our tests against HSE06 with spin–orbit coupling, r²SCAN's mean masses were 8% off for the electrons of 12 semiconductors and 13% off for the holes of nine, which were mostly too light."}, "notes": ["A carrier's mass is the harmonic mean over directions.", "The distance to the next band is the least at one k-point, among the states within 0.1 eV of the edge.", "Coordinates of k are in the reciprocal axes of the conventional cell.", "The remaining notes are on the crystal's structure and ground state.", "The gap in r²SCAN is typically 20 to 30% too narrow, by our tests."], "values": {"electron_mass_mₑ": 0.66, "electron_masses_by_direction_mₑ": {"in the ab plane": 0.46, "along c": 4.3}, "electron_density_of_states_mass_mₑ": 0.94, "effective_density_of_conduction_states_at_300_K_per_cm3": 2.3e+19, "conduction_bottom_at": "Γ", "distance_to_the_next_conduction_band_eV": 0.5, "hole_mass_mₑ": 1.7, "hole_masses_by_direction_mₑ": {"in the ab plane": 2.2, "along c": 1.2}, "hole_density_of_states_mass_mₑ": 4.2, "effective_density_of_valence_states_at_300_K_per_cm3": 2.2e+20, "valence_top_at": "near k = (0.44, 0.44, 0)", "distance_to_the_next_valence_band_eV": 0.0}, "measured": ["The measured electron mass is 0.7 mₑ, in the basal plane, a polaron's transverse mass, including its enhancement by phonons, at 20 K, by angle-resolved photoemission, on single crystals and films (Moser et al., arXiv:1303.5640, 2013).", "Measured: electron mass 1 m_e (anatase, single crystal).", "Measured: electron mass 1 m_e (anatase, smallest effective mass, slightly oxygen-deficient).", "Measured: electron mass 1 m_e (anatase, approximate).", "Measured: hole mass 0.8 m_e (anatase, 298 K).", "Measured: hole mass 0.8 m_e (anatase)."], "structure": {"origin_choice": 2, "cell": {"a": 3.778, "c": 9.584}, "sites": [["Ti", "4a", 0, 0.75, 0.125], ["O", "8e", 0, 0.25, 0.0823]], "relaxed_in": "r²SCAN", "starting_structure": "a measured one from the Crystallography Open Database"}, "ground_state": {"method": "r²SCAN", "program": "dft", "energy_above_hull_meV_per_atom": 0, "magnetic_order": "none"}, "run_times": {"this_property": ["r²SCAN single point with band energies, 6 runs (6 atoms, 147 k-points): from 5 s (bands at 48 k-points) to 11 s (bands at 320 k-points) on 4 vCPUs, summing to 46 s.", "BoltzTraP2, band interpolation and Boltzmann transport (6 atoms, 4 bands, 632 irreducible k-points): 53 s on 4 vCPUs (AMD EPYC).", "Together these used 6.6 vCPU-minutes."]}}